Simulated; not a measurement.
{"formula": "SrAg5", "space_group": "P6/mmm", "property": "phonon-limited electrical resistivity", "method": {"name": "Harmonic phonons and their coupling to the electrons by linear response in r²SCAN, without spin–orbit coupling, and then the Boltzmann equation, whose result our own script scales to the converged plasma energy", "program": "dft", "known_error": "In our tests it gave 0.35 to 1.6 times the measured resistivities of 37 compounds, and typically 0.85 times."}, "notes": ["The mesh of phonons stands for a supercell 11 Å wide. The electrons' smearing of 0.4 eV, with which the phonons were calculated, can hide a weak charge-density wave. For the sums over the Fermi surface, the phonons and their coupling were interpolated onto a much denser mesh.", "The resistivity that is given without an axis is the inverse of the conductivity's mean over directions, the mean free path is a mean too, and the plasma energy a root mean square.", "In our tests on 20 superconductors, λ in r²SCAN was typically 1.5 times the value inferred from experiment."], "values": {"resistivity_300K_microohm_cm": 7.8, "resistivity_by_axis_300K_microohm_cm": {"a": 11, "c": 4.8}, "resistivity_rise_300K_percent_per_K": 0.34, "resistivity_77K_microohm_cm": 1.7, "resistivity_of_8nm_wire_along_best_of_three_axes_300K_microohm_cm": 12, "current_weighted_mean_free_path_300K_nm": 15, "drude_lifetime_300K_fs": 15, "electronic_thermal_conductivity_by_wiedemann_franz_300K_W_per_m_K": 94, "plasma_energy_eV": 6.5, "plasma_energy_by_axis_eV": {"a": 5.5, "c": 8.2}, "root_mean_square_fermi_speed_1e6_m_per_s": 0.99, "states_of_both_spins_at_fermi_level_per_eV_per_atom": 0.36, "electron_phonon_coupling_lambda": 0.29, "transport_electron_phonon_coupling": 0.28, "phonon_energy_below_which_half_of_the_transport_coupling_lies_meV": 8.0, "phonon_energy_below_which_half_of_the_resistivity_at_77K_lies_meV": 7.7}, "structure": {"cell": {"a": 5.705, "c": 4.603}, "sites": [["Sr", "1a", 0, 0, 0], ["Ag", "2c", "1/3", "2/3", 0], ["Ag", "3g", 0.5, 0, 0.5]], "relaxed_in": "r²SCAN", "starting_structure": "a measured one from the Crystallography Open Database"}, "ground_state": {"method": "r²SCAN", "program": "dft", "energy_above_hull_meV_per_atom": 0, "magnetic_order": "none"}, "notes_on_the_results": {"notes": ["In μΩ cm, the resistivity is 1207 times the transport coupling, λ_tr, over the square of the plasma energy in eV, times 0.99 for how fully 300 K excites the phonons, and times 0.98 for the rest: the current favours the states that scatter least, and the bands change within kT of the Fermi level. The rise with temperature and the value at 77 K are by Ziman's formula, which at 77 K lay 10 to 80% above the full Boltzmann equation in our tests.", "The wire is a square one along c, the best of three directions at right angles, whose walls scatter every electron diffusely. Wires in other directions may differ: in our two tests on cubic metals, they gave up to 7% more in NiAl, and about twice as much in ReO₃.", "The mean free path isn't scaled to the converged plasma energy, and its convergence with the mesh for the Fermi surface wasn't checked. With an eighth of the points on the mesh for the Fermi surface, the resistivity comes out 5% higher, and changes by up to 7% along single directions, and the wire's differs by 8%. That is usually mostly the coarser mesh's own error, and no error bar. The density of states on the mesh for the Fermi surface is 3% above the converged one, so λ is probably about as much too high. The figure that is given for the states at the Fermi level is the converged one, and not the mesh's. The phonons' own mesh wasn't refined. At q = (0, 0, 0.5) and q = (0.5, 0, 0.5) in the reciprocal axes of the cell that is given, where a distortion would double the primitive cell, the phonons are merely interpolated, so an instability there could be missed."]}, "run_times": {"this_property": ["r²SCAN single point, 2 runs (6 atoms): 6 s (80 k-points) and 13 s (891 k-points) on 4 vCPUs (AMD EPYC).", "r²SCAN relaxation (6 atoms, 392 k-points, 4 steps): 10 s on 4 vCPUs (AMD EPYC).", "r²SCAN relaxation (6 atoms, 891 k-points, 4 steps): 9 s on 16 vCPUs (AMD EPYC).", "r²SCAN DFPT electron–phonon coupling with its ground state, Boltzmann resistivity and Eliashberg equations (6 atoms, 324 k-points, 12-point q-mesh, 6,144-point fine k- and q-mesh): 28 min on 60 vCPUs (Intel Xeon).", "Together these used 28 vCPU-hours."]}}